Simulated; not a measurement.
{"formula": "Na3Ag3As2", "space_group": "R-3m", "property": "spin–orbit splittings at the band edges", "method": {"name": "r²SCAN with spin–orbit coupling", "program": "dft", "known_error": "In our tests on 11 semiconductors with no atom heavier than tellurium, r²SCAN's split-off energies were typically 5% under the measured ones (in Carrier and Wei, arXiv:cond-mat/0403409), while its gaps are usually too narrow, and its spin splittings have had only one test against measurement (Sakano et al., arXiv:1205.3005)."}, "notes": ["The bands, and so the gap, were made self-consistent with spin–orbit coupling, with no atom moved.", "The crystal has an inversion, which with time reversal keeps every level twofold, so no band's spins are split.", "Coordinates of k are in the reciprocal axes of the conventional cell."], "structure": {"cell": {"a": 5.608, "c": 20.436}, "sites": [["Na", "3a", 0, 0, 0], ["Na", "6c", 0, 0, 0.4077], ["Ag", "9d", 0.5, 0, 0.5], ["As", "6c", 0, 0, 0.264]], "relaxed_in": "r²SCAN", "starting_structure": "a calculated one, made by putting other elements into a structure from the Materials Project or the Crystallography Open Database and relaxing it with the learned potential PET-OMat"}, "values": {"r²SCAN_gap_without_the_coupling_eV": 0.56, "r²SCAN_gap_with_the_coupling_eV": 0.48, "valence_top_at": "zone-boundary point k = (0, 0, 1.5)", "conduction_bottom_at": "near k = (0, 0, 0.25)", "valence_spin_splitting_meV": 0, "valence_spin_splitting_coefficient_α_eV_Å": 0, "conduction_spin_splitting_meV": 0, "conduction_spin_splitting_coefficient_α_eV_Å": 0}, "ground_state": {"method": "r²SCAN", "program": "dft", "energy_above_hull_meV_per_atom": 16, "magnetic_order": "none"}, "notes_on_the_results": {"notes": ["Without the coupling, neither edge is a threefold level that lies clear of the other bands, so no split-off energy is given.", "The remaining notes are on the crystal's structure and ground state.", "At its size, the gap in r²SCAN is typically 20 to 40% too narrow, by our tests, and can be under half the real one."]}, "run_times": {"this_property": ["r²SCAN+SOC single point with band energies (8 atoms, 108 k-points, with a search for the band edges over many further k-points): 4 s on 16 vCPUs (AMD EPYC)."]}}